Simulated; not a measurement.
{"formula": "Li2Mg3H8", "space_group": "Cmce", "property": "Bader charges", "method": {"name": "r²SCAN, with Bader's analysis of the density", "program": "our DFT code", "known_error": "In our tests on over 100 crystals, our DFT code's and VASP's mean charges of an element differed by 0.01 e in the median, and by about 0.3 e at most, in perchlorates, where our DFT code's match a calculation with all the electrons."}, "notes": ["A Bader charge is not an oxidation state: in a salt it's usually smaller, and in an alloy it also counts how the atoms share the space.", "Our own script averages the atoms' charges, and gives any maximum of the density on a bond between two like atoms of a non-metal or metalloid to those atoms.", "The remaining notes are on the crystal's structure and ground state.", "The gap in r²SCAN is typically 20 to 30% too narrow, by our tests."], "values": {"mean_charges_e": {"Li": 0.89, "Mg": 1.67, "H": -0.85}, "mean_basin_volumes_Å3": {"Li": 4.0, "Mg": 5.8, "H": 14.0}}, "structure": {"cell": {"a": 5.934, "b": 11.318, "c": 8.172}, "sites": [["Li", "8f", 0, 0.1192, 0.391], ["Mg", "4a", 0, 0, 0], ["Mg", "8e", 0.25, 0.3546, 0.25], ["H", "8f", 0, 0.0176, 0.7601], ["H", "8f", 0, 0.2506, 0.2549], ["H", "16g", 0.2407, 0.1158, 0.9812]], "relaxed_in": "r²SCAN", "starting_structure": "a calculated one from the Alexandria database"}, "ground_state": {"method": "r²SCAN", "program": "our DFT code", "energy_above_hull_meV_per_atom": 36, "magnetic_order": "none"}, "run_times": {"this_property": ["Our DFT code, r²SCAN single point with Bader charges (26 atoms, 160 k-points): 6 s on 16 vCPUs (Intel Xeon)."]}}